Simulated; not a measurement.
{"formula": "Pd2AuIn", "space_group": "Pmma", "property": "optical response and colour of a metal", "method": {"name": "r²SCAN", "program": "dft", "known_error": "In our tests on 21 metals, its reflectance near 633 nm missed the measured one by 4 percentage points in the median, but by 19 to 28 in copper, TiN and AuAl₂, and in an earlier test by 38 in VN."}, "notes": ["The spectrum is that of independent particles, without local fields or spin–orbit coupling. The free electrons' damping isn't calculated, but taken as 0.1 eV. The transitions between bands are smeared by 0.1 eV, and their lifetimes, which would smooth peaks and dips, are left out.", "A reflectance is a flat surface's at normal incidence, and the colour is that of its mirror reflection in daylight. They and ε are means over polarisations. The film is free-standing and has that mean ε, and the sunlight is AM1.5G. The sphere is far smaller than the wavelength, and a value for a range is a mean over photon energy.", "r²SCAN puts the filled d bands of Au too high, so any transitions from them begin too low, in a true metal by some tenths of an eV.", "The lowest plasmon is taken as the first energy at which ε₁ rises through zero with an ε₂ under 2, or under 5 if that zero is sharp."], "structure": {"cell": {"a": 4.227, "b": 3.807, "c": 8.316}, "sites": [["Pd", "2e", 0.25, 0, 0.1167], ["Pd", "2e", 0.25, 0, 0.6262], ["Au", "2f", 0.25, 0.5, 0.3777], ["In", "2f", 0.25, 0.5, 0.8602]], "relaxed_in": "r²SCAN", "starting_structure": "a calculated one from the Alexandria database"}, "values": {"unscreened_plasma_energy_of_free_electrons_eV": 5.7, "least_unscreened_plasma_energy_over_polarisations_eV": 4.96, "polarisation_of_plasmon_and_onset": "along b", "lowest_plasmon_eV": null, "interband_onset_eV": null, "reflectance_percent": {"450 nm": 52, "550 nm": 58, "633 nm": 57, "650 nm": 58}, "permittivity_at_633_nm": {"ε1": -4.5, "ε2": 16}, "interband_ε2": {"0.5 eV": 48, "0.75 eV": 36, "1 eV": 24, "1.25 eV": 20, "1.5 eV": 17, "2 eV": 15, "3 eV": 9.1, "5 eV": 6.0}, "plasmonic_quality_−ε1/ε2_at_633_nm": 0.29, "colour_CIELAB": {"L*": 80, "a*": -3, "b*": 5, "C*": 5}, "sunlight_absorbed_by_an_opaque_piece_percent": 35, "daylight_through_a_10_nm_film_percent": 28, "width_of_hyperbolic_range_eV": 0.0, "absorption_of_a_small_sphere_in_water_um2_per_um3": {"400 to 700 nm": 22, "700 to 1350 nm": 5.5}, "mean_interband_ε2_from_800_to_2500_nm": 27}, "ground_state": {"method": "r²SCAN", "program": "dft", "energy_above_hull_meV_per_atom": 49, "magnetic_order": "none"}, "notes_on_the_results": {"notes": ["The free electrons' plasma energy is 5.70 eV (5.0 along a, 6.9 along b and 5.0 along c). The plasmon is given for light polarised along b, where the crystal conducts best. That polarisation's ε₁ first rises through zero at 5.32 eV, but with an ε₂ of 5.2 that is too damped to count as a plasmon. That polarisation has no plasmon up to 24 eV.", "For light polarised along b, the ε₂ of the transitions between bands is already over 1 at 0.3 eV, the lowest energy that is looked at, so no onset is given.", "At 633 nm, depending on the polarisation, it reflects 53% along a, 61% along b and 56% along c, a contrast of 8 points.", "The absorption of a small sphere of it in water has no strong, clear peak between 0.5 and 5 eV, but rises to 67 μm² per μm³ by 5 eV. The sphere's plasmon needs ε₁ near −3.5 and a small ε₂.", "From 4.54 eV to 5.31 eV, ε₁ is negative for one polarisation and positive for another, and that is the widest of several such stretches. But to count as hyperbolic it has to be larger in size than ε₂ in both, and no such range is 0.05 eV wide. Within that stretch it comes nearest at 5.15 eV, where ε is 0.25 + 6.2i along a, −0.28 + 5.3i along b and 0.33 + 6.1i along c.", "The remaining notes are on the crystal's structure and ground state.", "The crystal lies 49 meV per atom above another structure of this formula, one from OQMD in space group P4/mmm."]}, "run_times": {"this_property": ["r²SCAN single point with independent-particle optics (8 atoms, 432 k-points, 216-point k-mesh for the optics, 131 bands, k·p interpolation between the k-points): 95 s on 4 vCPUs (Intel Xeon)."]}}